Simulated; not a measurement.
{"material": "amorphous SiO₂/largely crystalline HfO₂ with an oxide layer of Po", "family": "dipole layers between amorphous silica and largely crystalline hafnia", "design": {"dopant": "Po", "codopant": null, "share": 50}, "added_cations_1e14_per_cm2": {"Po": 7.26}, "method": "Learned potentials made this structure. NEP89 quenched the two films, and PET-MAD relaxed them, and then, with every mass set to 25 u, melted the middle of the stack at 5000 K, held it at 3200 K for 4.5 ps, cooled it to 1400 K in 9 ps and then to 100 K, and relaxed it. r²SCAN at 500 eV (PAW, Γ point, dipole correction) then relaxed it for up to 12 steps, towards 0.12 eV/Å. Atoms tagged 0 stayed where the potentials put them, and those tagged 2 moved as one body. The undoped stacks' and crystalline oxides' values were calculated beforehand in the DFT code, with the same PAW files. A threshold shift is the vacuum step of a blank, which is the same stack with a layer of HfO₂, less this stack's.", "check_against_measurements": "This method missed its check: for six elements, differences between mean shifts were 0.32 V off, where 0.25 was allowed and predicting no change gives 0.44. That supports a large change's direction, and not its size. The other quantities are unchecked. No measured shift was compared for Po.", "limits": "There is no silicon channel, gate metal or fixed charge, and the layer was put at the interface by hand. The potentials have no explicit long-range electrostatics. PET-MAD's energies favour large dipoles more than r²SCAN's do, so it probably exaggerates differences between layers. The slab's free faces can set its gap. The melt's height is fixed by an assumed volume for each oxide, which the added thickness mostly repeats.", "note": "This is one small glass. Its step scatters from glass to glass by 0.6 to 1.2 V, depending on the layer, so only the mean of many is a prediction. A state's shares are as the DFT code divides it among the atoms, and another division would give other shares.", "zero_of_the_shifts": "The blank only adds HfO₂ to HfO₂, which should shift nothing, yet its vacuum step lies 0.26 ± 0.05 V from that of the stack with no layer, for an unknown cause. So the zero of these shifts is unsure by about that much, and those from the blank were mostly more negative than the measured ones.", "threshold_shift_of_all_cells_V": {"mean": -0.785, "standard_error": 0.059, "cells": 126, "mean_from_the_stack_with_no_layer": -0.517}, "r2SCAN": {"vacuum_step_hafnia_less_silica_eV": -0.5, "slab_gap_eV": 2.483, "highest_filled_state_shares": {"O": 0.95, "Si": 0.0, "Hf": 0.05, "Po": 0.0}, "lowest_empty_state_shares": {"O": 0.49, "Si": 0.0, "Hf": 0.09, "Po": 0.42}, "threshold_shift_V": -1.29, "largest_force_left_eV_per_angstrom": 0.049, "dopants": {"Po": {"effective_coordination_number": 4.33, "oxygen_bond_angstrom": 2.134, "share_of_its_oxygens_on_Si": 0.27, "share_of_its_oxygens_on_Hf": 0.7}}, "Si_O_Si_bridges": 41, "oxygens_on_one_Si": 14, "O_O_bonds": 0}, "structure_from_the_learned_potentials": {"cell_angstrom": [10.5, 10.5, 30.0], "elements": "O O Si O Si O Si O O O O Si O Si O O Si O O O O O O Si O O O O Si O O O Si Si Si O O Si O O Si O Si O O Si Si O O Si O Si Si O Si Si O O O O O O O O O O O Si O O Si Si Hf O O Hf O Hf Hf O O O O O O Hf O Hf O O O O O Hf Hf O Hf Hf O O Hf Hf O O Hf Hf Hf O O Hf O Hf O O O O O O Hf Hf O O O Hf O Hf O O O O O O O O O O O O Hf O O O Hf Hf O O O O Po Po Po Po O O O Po Po O O O O O Po O O Po O O", "tags": "111000110001001010101111110011110111101001001100010100001011100110110101222222112212222211212222122111211211212111222212121211211121111121121121111111111111111111111111", "positions_angstrom": [[9.008, 4.781, 9.809], [3.66, 5.257, 10.151], [1.586, 9.861, 11.488], [10.055, 2.446, 9.178], [4.059, 4.326, 6.228], [10.076, 6.903, 8.02], [4.946, 5.125, 11.143], [5.092, 8.88, 17.756], [9.13, 8.247, 6.141], [6.52, 6.773, 7.983], [8.006, 0.011, 6.073], [5.554, 7.81, 11.867], [5.602, 4.932, 6.162], [1.937, 6.441, 5.92], [1.31, 7.27, 9.906], [5.473, 0.71, 6.811], [7.154, 7.165, 14.16], [7.048, 4.171, 8.215], [9.865, 7.366, 11.927], [9.766, 10.467, 7.926], [8.705, 0.636, 10.406], [5.685, 8.035, 10.245], [5.008, 9.107, 12.643], [3.349, 1.413, 9.714], [7.208, 2.926, 10.471], [6.98, 7.38, 12.568], [3.003, 5.303, 5.382], [2.064, 6.485, 7.545], [8.342, 0.756, 11.96], [4.112, 4.473, 15.107], [2.82, 2.91, 9.921], [8.861, 2.566, 16.52], [3.913, 1.186, 6.655], [9.241, 8.669, 11.158], [7.456, 4.343, 9.757], [5.096, 3.608, 11.768], [1.436, 10.489, 12.974], [9.46, 9.825, 6.436], [6.404, 5.381, 10.432], [7.665, 1.368, 8.268], [1.809, 9.397, 6.178], [8.239, 8.161, 9.947], [6.841, 5.403, 7.16], [6.835, 9.361, 8.187], [8.493, 9.656, 12.325], [10.353, 3.859, 9.91], [6.793, 7.977, 9.042], [0.389, 10.054, 5.652], [3.007, 0.001, 5.945], [5.911, 2.28, 11.216], [3.948, 2.685, 5.936], [2.77, 4.335, 9.147], [1.074, 7.456, 8.381], [0.328, 6.162, 5.615], [9.141, 1.09, 8.942], [9.542, 6.713, 6.493], [3.802, 10.05, 15.215], [3.537, 4.511, 7.709], [4.897, 1.405, 10.285], [6.758, 1.237, 12.196], [1.142, 4.572, 9.208], [3.166, 1.264, 8.1], [1.465, 8.93, 7.74], [0.08, 3.713, 11.503], [4.682, 6.412, 12.102], [2.218, 7.992, 5.416], [9.328, 1.741, 12.776], [4.514, 2.888, 15.098], [8.254, 5.712, 6.38], [2.445, 0.337, 10.504], [6.946, 0.243, 7.317], [10.356, 3.026, 12.972], [9.806, 8.806, 24.18], [2.802, 2.308, 22.612], [8.051, 4.712, 24.607], [8.054, 0.898, 23.092], [9.8, 2.311, 22.609], [4.553, 0.898, 23.095], [7.031, 4.992, 19.203], [7.633, 3.018, 19.167], [2.802, 7.556, 22.595], [1.054, 9.95, 24.612], [2.859, 7.548, 18.764], [8.057, 9.955, 24.613], [9.804, 5.029, 22.793], [6.304, 8.807, 24.184], [6.302, 10.283, 22.803], [1.055, 6.144, 23.075], [3.584, 2.293, 16.305], [4.613, 1.089, 20.989], [4.55, 9.954, 24.618], [5.853, 6.434, 18.55], [9.809, 7.557, 22.593], [2.804, 3.562, 24.193], [6.303, 3.565, 24.188], [8.051, 2.269, 24.564], [2.875, 0.635, 20.133], [9.802, 3.563, 24.191], [9.805, 10.283, 22.797], [6.087, 1.023, 18.592], [6.35, 1.93, 20.38], [2.001, 2.677, 17.465], [4.555, 2.267, 24.569], [0.408, 6.969, 18.905], [7.11, 9.685, 17.994], [1.054, 0.897, 23.091], [3.213, 9.123, 16.96], [1.283, 6.052, 20.981], [1.054, 7.508, 24.551], [9.909, 5.517, 20.028], [1.054, 4.706, 24.609], [1.677, 6.275, 17.449], [0.979, 0.812, 20.888], [0.452, 1.573, 18.344], [6.304, 5.03, 22.787], [8.056, 7.514, 24.546], [6.299, 2.309, 22.608], [2.805, 5.027, 22.795], [5.085, 7.945, 19.663], [8.054, 6.147, 23.073], [8.843, 5.288, 18.322], [4.555, 4.711, 24.609], [8.082, 5.759, 20.805], [2.803, 8.805, 24.183], [6.772, 8.871, 19.772], [9.815, 1.784, 20.128], [1.049, 2.264, 24.566], [10.426, 3.645, 20.075], [4.044, 2.006, 13.803], [8.706, 0.559, 18.564], [6.306, 7.56, 22.594], [5.389, 3.804, 20.053], [0.81, 4.295, 16.874], [1.106, 9.209, 16.544], [6.3, 4.258, 17.252], [2.738, 0.034, 18.274], [4.557, 7.513, 24.546], [8.767, 8.971, 17.024], [6.948, 2.239, 17.123], [2.804, 10.281, 22.799], [3.614, 9.177, 20.486], [6.413, 5.814, 14.695], [4.554, 6.146, 23.074], [2.285, 1.163, 14.301], [2.908, 4.769, 18.237], [2.407, 8.482, 11.777], [1.221, 7.308, 13.946], [8.081, 1.127, 21.001], [10.246, 8.192, 15.039], [5.161, 5.765, 16.322], [1.35, 6.769, 11.942], [5.707, 10.246, 14.373], [0.123, 9.541, 10.814], [1.228, 1.488, 15.945], [3.015, 7.168, 16.308], [3.43, 4.398, 20.27], [9.399, 4.607, 16.026], [4.407, 6.256, 20.836], [6.469, 8.416, 14.993], [0.089, 6.574, 16.201], [9.71, 4.097, 14.004], [1.319, 2.652, 13.475], [1.74, 8.032, 20.418], [8.67, 6.861, 14.574], [2.926, 2.468, 19.273], [9.958, 0.406, 16.893], [6.06, 2.584, 15.321], [6.82, 0.326, 16.25]]}, "structure_after_r2SCAN": {"cell_angstrom": [10.5, 10.5, 30.0], "elements": "O O Si O Si O Si O O O O Si O Si O O Si O O O O O O Si O O O O Si O O O Si Si Si O O Si O O Si O Si O O Si Si O O Si O Si Si O Si Si O O O O O O O O O O O Si O O Si Si Hf O O Hf O Hf Hf O O O O O O Hf O Hf O O O O O Hf Hf O Hf Hf O O Hf Hf O O Hf Hf Hf O O Hf O Hf O O O O O O Hf Hf O O O Hf O Hf O O O O O O O O O O O O Hf O O O Hf Hf O O O O Po Po Po Po O O O Po Po O O O O O Po O O Po O O", "tags": "111000110001001010101111110011110111101001001100010100001011100110110101222222112212222211212222122111211211212111222212121211211121111121121121111111111111111111111111", "positions_angstrom": [[8.982, 4.743, 9.861], [3.633, 5.212, 10.161], [1.553, 9.778, 11.433], [10.055, 2.446, 9.178], [4.059, 4.326, 6.228], [10.076, 6.903, 8.02], [4.914, 5.062, 11.153], [5.027, 8.502, 17.635], [9.13, 8.247, 6.141], [6.52, 6.773, 7.983], [8.006, 0.011, 6.073], [5.531, 7.735, 11.829], [5.602, 4.932, 6.162], [1.937, 6.441, 5.92], [1.288, 7.224, 9.898], [5.473, 0.71, 6.811], [7.072, 6.948, 14.111], [7.048, 4.171, 8.215], [9.896, 7.324, 11.946], [9.766, 10.467, 7.926], [8.703, 0.6, 10.39], [5.666, 7.99, 10.218], [5.007, 9.044, 12.587], [3.322, 1.388, 9.717], [7.162, 2.877, 10.458], [6.946, 7.265, 12.524], [3.003, 5.303, 5.382], [2.064, 6.485, 7.545], [8.326, 0.69, 11.938], [4.1, 4.171, 14.904], [2.795, 2.886, 9.913], [8.772, 2.292, 16.414], [3.913, 1.186, 6.655], [9.243, 8.597, 11.146], [7.431, 4.304, 9.768], [5.07, 3.55, 11.79], [1.298, 10.306, 12.943], [9.46, 9.825, 6.436], [6.366, 5.326, 10.443], [7.665, 1.368, 8.268], [1.809, 9.397, 6.178], [8.229, 8.112, 9.945], [6.841, 5.403, 7.16], [6.835, 9.361, 8.187], [8.485, 9.591, 12.3], [10.345, 3.846, 9.926], [6.793, 7.977, 9.042], [0.389, 10.054, 5.652], [3.007, 0.001, 5.945], [5.884, 2.224, 11.225], [3.948, 2.685, 5.936], [2.752, 4.31, 9.136], [1.074, 7.456, 8.381], [0.328, 6.162, 5.615], [9.141, 1.09, 8.942], [9.542, 6.713, 6.493], [3.769, 9.806, 15.173], [3.537, 4.511, 7.709], [4.865, 1.359, 10.292], [6.747, 1.175, 12.19], [1.126, 4.558, 9.206], [3.166, 1.264, 8.1], [1.465, 8.93, 7.74], [0.113, 3.669, 11.508], [4.63, 6.361, 12.096], [2.218, 7.992, 5.416], [9.33, 1.66, 12.742], [4.429, 2.583, 14.946], [8.254, 5.712, 6.38], [2.4, 0.324, 10.51], [6.946, 0.243, 7.317], [10.385, 2.916, 12.946], [9.669, 8.355, 24.028], [2.666, 1.857, 22.459], [7.915, 4.261, 24.455], [7.918, 0.447, 22.94], [9.664, 1.86, 22.456], [4.417, 0.447, 22.943], [6.877, 4.595, 19.08], [7.527, 2.637, 19.071], [2.666, 7.105, 22.443], [0.918, 9.499, 24.46], [2.762, 7.16, 18.652], [7.921, 9.504, 24.461], [9.668, 4.578, 22.64], [6.168, 8.356, 24.032], [6.166, 9.832, 22.651], [0.919, 5.693, 22.923], [3.393, 2.042, 16.099], [4.492, 0.672, 20.833], [4.414, 9.503, 24.466], [5.655, 6.016, 18.422], [9.673, 7.106, 22.44], [2.668, 3.111, 24.041], [6.167, 3.114, 24.036], [7.915, 1.818, 24.412], [2.744, 0.249, 20.008], [9.666, 3.112, 24.038], [9.669, 9.832, 22.644], [6.009, 0.618, 18.459], [6.22, 1.53, 20.268], [1.85, 2.344, 17.37], [4.419, 1.816, 24.416], [0.309, 6.558, 18.78], [7.048, 9.293, 17.893], [0.918, 0.446, 22.938], [3.156, 8.774, 16.836], [1.198, 5.612, 20.829], [0.917, 7.057, 24.399], [9.784, 5.132, 19.908], [0.918, 4.255, 24.456], [1.596, 5.903, 17.348], [0.831, 0.353, 20.743], [0.36, 1.176, 18.241], [6.168, 4.579, 22.635], [7.92, 7.063, 24.394], [6.163, 1.858, 22.456], [2.669, 4.576, 22.642], [4.989, 7.555, 19.562], [7.918, 5.696, 22.921], [8.694, 4.942, 18.198], [4.419, 4.26, 24.457], [7.94, 5.333, 20.668], [2.667, 8.354, 24.031], [6.713, 8.421, 19.639], [9.679, 1.385, 20.017], [0.913, 1.812, 24.413], [10.302, 3.261, 19.91], [4.01, 1.673, 13.653], [8.617, 0.206, 18.45], [6.169, 7.108, 22.442], [5.244, 3.405, 19.921], [0.658, 3.963, 16.841], [1.048, 8.906, 16.425], [6.253, 3.915, 17.098], [2.678, -0.332, 18.148], [4.421, 7.062, 24.394], [8.735, 8.601, 16.937], [6.901, 1.889, 17.05], [2.667, 9.83, 22.647], [3.5, 8.772, 20.368], [6.329, 5.586, 14.604], [4.418, 5.694, 22.921], [2.212, 0.938, 14.249], [2.828, 4.385, 18.096], [2.432, 8.433, 11.715], [1.281, 7.166, 13.912], [7.942, 0.702, 20.855], [10.206, 7.89, 14.967], [5.054, 5.441, 16.194], [1.389, 6.723, 11.907], [5.666, 10.05, 14.345], [0.105, 9.46, 10.732], [1.065, 1.185, 15.838], [2.999, 6.78, 16.218], [3.288, 4.016, 20.144], [9.257, 4.34, 15.991], [4.249, 5.862, 20.701], [6.347, 8.172, 14.94], [0.053, 6.231, 16.05], [9.759, 3.945, 14.012], [1.346, 2.479, 13.417], [1.678, 7.603, 20.338], [8.586, 6.622, 14.511], [2.76, 2.097, 19.183], [9.855, 0.048, 16.778], [5.93, 2.153, 15.26], [6.926, 0.006, 16.141]]}, "run_times": ["melt and quench of 2 cells with the learned potential PET-MAD, 64 runs (168 atoms): 2,073 to 5,626 s each on 4 vCPUs (AMD EPYC, Intel Xeon).", "r²SCAN relaxation, 128 runs (168 atoms): 518 to 2,267 s each on 16 vCPUs (AMD EPYC, Intel Xeon).", "HSE06 single point, 4 runs (168 atoms): 678 to 897 s each on 16 vCPUs (AMD EPYC)."]}